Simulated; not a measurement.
{"formula": "TmIn3", "space_group": "Pm-3m", "property": "relaxed structure and ground state", "method": {"name": "LAK", "program": "VASP 6.6.1", "in_general": "The crystal is relaxed with density functional theory in VASP, a plane-wave PAW code, using LAK, a meta-GGA functional, with spin. DFT starts from a learned potential's guess (PET-MAD or PET-OMat) where that lies near the starting structure, and from the starting structure too where the guess goes far. A few collinear magnetic orders are tried wherever a moment survives, and the relaxation keeps the starting symmetry unless such an order lowers it. All this is at 0 K, for perfectly ordered crystals, without zero-point energy, spin–orbit coupling, a Hubbard U or long-range dispersion forces. VASP gives the energies, forces and stresses, and our own optimiser moves the atoms and the cell, with the stress corrected for the finite cutoff.", "caveats": ["Holding 4f in the core can leave false steps in formation energy against La and Lu, which keep it in the valence. We haven't measured them in LAK. A frozen 4f shell overstates the lanthanides' contraction. In our r²SCAN tests against measured cells, insulators' volumes were typically 2% too large with Pr or Nd and 1 to 2% too small with Dy to Tm, against 0.5% too large with Y, La or Lu.", "Our PAW files hold the 4f electrons of Tm in the core, as those of a trivalent ion, so its 4f moments and levels are left out unless a method treats that shell by name."]}, "notes": ["Tm is calculated as trivalent, with its 4f electrons held in the core, so their moment and levels are left out.", "Holding 4f in the core can leave false steps in formation energy against La and Lu, which keep it in the valence. We haven't measured them in LAK. A frozen 4f shell overstates the lanthanides' contraction. In our r²SCAN tests against measured cells, insulators' volumes were typically 2% too large with Pr or Nd and 1 to 2% too small with Dy to Tm, against 0.5% too large with Y, La or Lu."], "structure": {"cell": {"a": 4.667}, "sites": [["Tm", "1a", 0, 0, 0], ["In", "3c", 0, 0.5, 0.5]], "relaxed_in": "LAK", "starting_structure": "a measured one from the Crystallography Open Database", "before_relaxation": {"space_group": "Pm-3m", "cell": {"a": 4.549}, "sites": [["Tm", "1a", 0, 0, 0], ["In", "3c", 0, 0.5, 0.5]]}}, "values": {"volume_Å3_per_atom": 25.42, "density_g_per_cm3": 8.38, "formation_energy_eV_per_atom": -0.408, "band_gap_eV": 0.0, "magnetic_order_without_4f_moments": "none"}, "measured": ["Measured at an unlisted temperature: a = 4.549 Å (Yatsenko et al., Journal of the Less-Common Metals 90, 95, 1983; COD 1539395). The relaxed volume is 8.0% larger."], "notes_on_the_results": {"notes": ["Relaxed TmIn₃: space group Pm-3m, 4 atoms in the primitive cell, 25.42 Å³ per atom, 8.38 g/cm³", "Neighbours: Tm has 12 In at 3.30 Å [cuboctahedron]. In has 4 Tm at 3.30 Å and 8 In at 3.30 Å [cuboctahedron].", "Formation energy: −0.408 eV per atom, from hcp Tm (space group P6_3/mmc, with weak ferromagnetic 5d moments in LAK) and tetragonal In (space group I4/mmm).", "Magnetism: no moments survive from a start with parallel spins. Tm's 4f moment is left out, since its 4f electrons are held in the core.", "Band gap (LAK): none, so it is a metal. The density of states at the Fermi level, averaged over about 0.1 eV, is 0.42 per eV per atom."]}, "run_times": {"this_calculation": ["VASP, LAK single point (4 atoms, 54 k-points, spin-polarised, light settings): 72 s on 4 vCPUs (AMD EPYC).", "The learned potential PET-OMat, finite-difference Hessian to precondition DFT's relaxation, 2 runs (4 atoms): 9 s each on 4 vCPUs (AMD EPYC).", "VASP, LAK relaxation, 2 runs (4 atoms, 3 steps): 3.3 min (256 k-points) and 6.1 min (1,024 k-points) on 4 vCPUs (AMD EPYC).", "VASP, LAK single point with band energies (4 atoms, 500 k-points, bands at 72 k-points): 2.5 min on 4 vCPUs (AMD EPYC).", "Together these used 54 vCPU-minutes."]}}